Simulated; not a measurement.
{"formula": "Sr4SbNTe", "space_group": "Cmcm", "property": "Mössbauer parameters", "of": {"nucleus": "121Sb"}, "method": {"name": "r²SCAN+rVV10", "program": "dft", "known_error": "In our tests its isomer shifts missed 16 measured ones by 0.5 mm/s on average, and its quadrupole couplings missed 83 measured ones of various elements, three of them Sb's, by 10% in the median."}, "notes": ["The parameters are for atoms at rest. Velocities are for the γ ray of 37.13 keV. The coupling is eQVzz, for the ground level's tabulated quadrupole moment Q of −543 mb (Stone, IAEA, INDC(NDS)-0833, 2021).", "The isomer shift is against InSb, from the density at the nucleus by a straight line that is fitted to the measured shifts of 16 sites. In our tests that line put InSb itself at +0.47 mm/s, and not at zero. How well it ranks similar crystals hasn't been tested.", "Spin–orbit coupling is left out, which can move the gradients at and beside Sb and Te. In our tests it moved some heavy elements' by next to nothing, and Bi's in Bi₂Se₃ by over half.", "The remaining notes are on the crystal's structure and ground state.", "Without spin–orbit coupling, a narrow gap in r²SCAN+rVV10 of a compound of Sb, Te, Hg or Tl can be too wide as well as too narrow."], "values": {"sites": {"Sb": {"isomer_shift_mm_per_s": 1.6, "quadrupole_coupling_mm_per_s": 3.09, "Vzz_1e21_V_per_m2": -7.06, "asymmetry": 0.12, "Vzz_axis": "along b (towards a neighbouring Sr)"}}}, "structure": {"cell": {"a": 7.178, "b": 16.815, "c": 7.179}, "sites": [["Sr", "4c", 0, 0.0883, 0.25], ["Sr", "4c", 0, 0.4061, 0.25], ["Sr", "8d", 0.25, 0.25, 0], ["Sb", "4c", 0, 0.89, 0.25], ["N", "4c", 0, 0.253, 0.25], ["Te", "4c", 0, 0.6083, 0.25]], "relaxed_in": "r²SCAN+rVV10", "starting_structure": "a calculated one from the Alexandria database"}, "ground_state": {"method": "r²SCAN+rVV10", "program": "dft", "energy_above_hull_meV_per_atom": 26, "magnetic_order": "none"}, "notes_on_the_results": {"notes": ["By Löwdin's projections, Sb's valence shell holds 1.46 s and 4.05 p electrons, of which the p orbital along the axis of Vzz holds 1.38 electrons, and the two across it 1.33 each on average. These counts move charge from anions to cations, so they compare only between sites with like neighbours, and to about 0.03 electron. In our tests an imbalance of under 0.2 electron followed the gradient poorly. In a few test crystals an s electron was worth about −19 mm/s of shift, and a p electron +1."]}, "run_times": {"this_property": ["r²SCAN+rVV10 single point with electric field gradients (14 atoms, 120 k-points): 10 s on 16 vCPUs (AMD EPYC).", "r²SCAN+rVV10 single point (14 atoms, 120 k-points): 13 s on 16 vCPUs (AMD EPYC).", "Together these used 6.1 vCPU-minutes."]}}